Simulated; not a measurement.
{"material": "amorphous Sb₂₀Ag₁₅Ge₁₅Se₅₀", "nominal_atomic_percent": {"Ag": 15.0, "Ge": 15.0, "Sb": 20.0, "Se": 50.0}, "how_its_cells_were_made": "The learned potential PET-MAD-S 1.6 cooled 6 melts of about 100 atoms (starting temperature 1100 to 1200 K) at 8.6 to 9.4 K/ps, under 1 GPa and with its pressure corrected to DFT's, to 45% of their starting temperature, and then to 300 K in a few ps. VASP, in r²SCAN+rVV10 without spin, then relaxed each glass's atoms and volume at 0 K. The melts were cooled under a load, which was chosen to bring six trial glasses near their measured densities. So fast a quench leaves more disorder than a real glass has, and the composition may really crystallise or unmix.", "cell": "Number 5 of 6. One cell's values scatter about the glass's.", "atoms_in_the_cell": {"Ag": 15, "Ge": 15, "Sb": 19, "Se": 49}, "structure": {"method": "A learned potential's quench, last relaxed in r²SCAN+rVV10 by our DFT code.", "cubic_cell_side_angstrom": 13.815, "positions_angstrom": {"Ag": [[4.66, 1.77, 5.16], [11.04, 1.45, 8.53], [3.06, 13.23, 5.93], [8.54, 5.57, 10.54], [7.19, 10.6, 0.98], [4.81, 11.58, 13.59], [0.52, 0.15, 6.82], [5.39, 0.66, 13.54], [3.52, 13.74, 8.98], [8.25, 3.49, 13.38], [5.28, 11.42, 4.76], [10.98, 12.38, 9.53], [12.48, 9.84, 8.7], [6.68, 2.03, 1.81], [11.08, 3.33, 13.79]], "Ge": [[7.22, 12.07, 10.61], [5.43, 9.07, 13.54], [3.8, 4.13, 7.63], [1.86, 4.54, 9.18], [4.87, 6.18, 12.28], [12.0, 7.19, 3.55], [8.47, 2.87, 3.43], [8.02, 1.7, 10.5], [7.51, 3.66, 6.97], [11.02, 6.71, 7.68], [3.32, 4.9, 4.18], [0.42, 1.33, 10.65], [7.76, 13.61, 13.72], [13.18, 4.43, 8.77], [3.39, 13.2, 2.61]], "Sb": [[1.92, 2.34, 12.67], [13.2, 7.01, 13.06], [8.61, 9.77, 7.78], [4.52, 6.72, 7.56], [11.54, 4.31, 6.55], [10.96, 12.04, 1.67], [6.32, 8.55, 3.15], [6.83, 6.22, 4.89], [0.68, 7.94, 6.2], [11.91, 10.56, 12.5], [1.95, 9.86, 13.34], [8.01, 6.28, 0.71], [5.43, 2.66, 10.93], [0.61, 11.64, 8.35], [0.09, 3.61, 2.54], [4.24, 10.2, 7.99], [11.82, 0.33, 3.44], [9.95, 12.91, 5.19], [0.72, 11.03, 3.5]], "Se": [[2.05, 10.29, 6.27], [5.43, 2.34, 7.69], [4.74, 7.42, 1.38], [5.67, 3.35, 13.46], [7.12, 7.6, 12.46], [0.16, 11.45, 0.99], [5.13, 12.52, 7.23], [11.19, 10.82, 3.95], [11.73, 13.32, 7.05], [11.76, 8.62, 6.44], [3.03, 13.51, 0.32], [13.55, 2.22, 0.27], [6.73, 9.93, 9.68], [10.55, 9.86, 10.4], [5.53, 4.2, 3.75], [2.33, 7.03, 8.9], [12.35, 6.52, 9.66], [8.52, 11.6, 12.54], [3.38, 10.81, 2.88], [1.69, 1.71, 8.7], [5.5, 0.14, 3.38], [3.45, 7.14, 5.08], [10.79, 2.55, 2.63], [7.0, 9.56, 5.83], [2.39, 3.39, 5.77], [9.06, 5.26, 3.94], [8.43, 12.72, 2.11], [8.66, 8.56, 1.98], [13.45, 12.93, 10.73], [9.08, 3.29, 9.01], [5.2, 13.08, 11.17], [1.99, 4.76, 11.57], [0.53, 8.24, 3.56], [12.34, 2.81, 10.41], [1.57, 0.16, 3.95], [8.42, 13.52, 9.12], [2.47, 4.51, 2.0], [5.86, 5.16, 10.09], [9.87, 5.51, 12.81], [13.29, 5.48, 5.04], [2.68, 11.16, 9.87], [12.45, 5.56, 1.57], [11.41, 8.58, 0.3], [1.52, 7.56, 0.59], [0.18, 9.27, 11.47], [8.37, 1.78, 5.59], [4.03, 8.53, 11.62], [9.46, 1.32, 12.44], [8.73, 7.13, 8.22]]}}, "density": {"method": "The volume that VASP's r²SCAN+rVV10 gave after the learned potential's quench.", "known_error": "It was about 4% under the measured density in 32 chalcogenide glasses and films.", "g_per_cm3": 5.6}, "thermal_conductivity": {"method": "Calculated by the harmonic theory of Allen and Feldman, in r²SCAN+rVV10 without spin, by our plane-wave PAW DFT code. That relaxed the cell's atoms again at its volume, to 0.003 eV/Å, and found its force constants by perturbation theory, at 420 eV and Γ. They were interpolated to 4×4×4 wavevectors, with the long-ranged forces of the Born charges. A mode's diffusivity sums its couplings to the others by the heat flux, and we gave that sum's delta function a Gaussian's standard deviation of 0.37 meV, which is four spacings of the lower half of the modes. The modes have Bose–Einstein statistics, and the structure is frozen at every temperature. Anharmonicity, the long free paths of sound waves, any electrons' heat and a film's interfaces are left out.", "known_error": "It usually reads low, and it failed its check on changes. For about 35 chalcogenide glasses and films at room temperature, it gave a median of about 0.75 of the measured value, and 0.6 to 1.15 for eight in ten. Most bulk selenides read about 0.7, as did Ge₂Sb₂Te₅, the best-measured film, while one laboratory's films and two Te-rich glasses mostly read high. It followed the changes among bulk Ge–Ga–Se glasses, but among like tellurides it did worse than assuming none. Other temperatures are unchecked, and many such glasses soften or crystallise below 600 K.", "at_300_k_w_per_m_k": 0.175, "along_x_y_and_z_at_300_k_w_per_m_k": [0.165, 0.169, 0.19], "by_temperature_w_per_m_k": {"100 K": 0.156, "150 K": 0.167, "200 K": 0.171, "250 K": 0.173, "300 K": 0.175, "400 K": 0.176, "500 K": 0.176, "600 K": 0.177}}, "dielectric_response": {"method": "Perturbation theory in r²SCAN+rVV10 by our DFT code, on one shifted k-point, with the ions' part from the harmonic modes at Γ. One soft mode can dominate that part in a cell.", "known_error": "These weren't checked against measurements, and defect levels in a quenched cell's gap can inflate them. In 99 chalcogenide cells the electronic constant was a median 6% above that of a method in VASP, and the static one 9%. In this cell, the program warned that the k-points may be too few for this response.", "electronic_dielectric_constant": 12.0, "static_dielectric_constant": 22.8, "mean_born_charges_e": {"Ag": 1.13, "Ge": 2.35, "Sb": 2.72, "Se": -2.12}}, "run_times": ["r²SCAN+rVV10 relaxation, perturbation theory with a field and Allen–Feldman sums in our DFT code (98 atoms): 3,195 s on 16 vCPUs (AMD EPYC)."]}